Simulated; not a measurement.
{"formula": "CoPt6Ga", "space_group": "P4/mmm", "property": "altermagnetism and spin splitting", "method": {"name": "r²SCAN", "program": "dft", "known_error": "Its classing of a given order agreed with a second analysis for all 137 antiferromagnets in our tests, so it is as sure as the calculated order and structure."}, "notes": ["In the calculated order, spins are opposed in all of the Co–Co pairs at 3.89 Å and in none at 5.50 Å. The real crystal's pattern can be another.", "The values leave out spin–orbit coupling.", "The remaining notes are on the crystal's structure and ground state.", "r²SCAN puts the magnetic metals Cr, Fe and Co too low in energy beside many of their compounds, so one that has been made can seem unstable, most of all where that element is among its competing phases.", "r²SCAN can give a metal moments that are too large, or that the real one lacks, and can choose the wrong order."], "structure": {"cell": {"a": 3.886, "c": 7.807}, "sites": [["Co", "1a", 0, 0, 0], ["Pt", "1c", 0.5, 0.5, 0], ["Pt", "1d", 0.5, 0.5, 0.5], ["Pt", "4i", 0, 0.5, 0.2468], ["Ga", "1b", 0, 0, 0.5]], "relaxed_in": "r²SCAN", "starting_structure": "a calculated one from the Alexandria database"}, "values": {"is_altermagnet": false, "largest_spin_moment_within_a_sphere_μB": 2.4}, "ground_state": {"method": "r²SCAN", "program": "dft", "energy_above_hull_meV_per_atom": 23, "magnetic_order": "antiferromagnetic"}, "notes_on_the_results": {"notes": ["It isn't an altermagnet, since a translation takes one spin's atoms to the other's, which makes the two spins' bands the same at every k-point. None of the orders that were searched is one."]}}